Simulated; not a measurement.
{"formula": "BaMgAlSn2", "space_group": "I-4m2", "property": "optical response and colour of a metal", "method": {"name": "r²SCAN", "program": "dft", "known_error": "In our tests on 21 metals, its reflectance near 633 nm missed the measured one by 4 percentage points in the median, but by 19 to 28 in copper, TiN and AuAl₂, and in an earlier test by 38 in VN."}, "notes": ["The spectrum is that of independent particles, without local fields or spin–orbit coupling. The free electrons' damping isn't calculated, but taken as 0.1 eV. The transitions between bands are smeared by 0.1 eV, and their lifetimes, which would smooth peaks and dips, are left out.", "A reflectance is a flat surface's at normal incidence, and the colour is that of its mirror reflection in daylight. They and ε are means over polarisations. The film is free-standing and has that mean ε, and the sunlight is AM1.5G. The sphere is far smaller than the wavelength, and a value for a range is a mean over photon energy.", "The lowest plasmon is taken as the first energy at which ε₁ rises through zero with an ε₂ under 2, or under 5 if that zero is sharp. The strongest peak of energy loss can lie far higher. Over 8 eV ε₁ often grazes zero, so the plasmon can be many eV wide, and another zero could have counted. Its energy hasn't been tested against measurement."], "structure": {"cell": {"a": 4.696, "c": 12.9}, "sites": [["Ba", "2a", 0, 0, 0], ["Mg", "2c", 0, 0.5, 0.25], ["Al", "2d", 0, 0.5, 0.75], ["Sn", "4e", 0, 0, 0.3783]], "relaxed_in": "r²SCAN", "starting_structure": "a calculated one from the Alexandria database"}, "values": {"unscreened_plasma_energy_of_free_electrons_eV": 3.85, "least_unscreened_plasma_energy_over_polarisations_eV": 3.03, "polarisation_of_plasmon_and_onset": "along c", "lowest_plasmon_eV": 11.56, "interband_onset_eV": null, "reflectance_percent": {"450 nm": 57, "550 nm": 55, "633 nm": 52, "650 nm": 50}, "permittivity_at_633_nm": {"ε1": 9.6, "ε2": 22}, "interband_ε2": {"0.5 eV": 29, "0.75 eV": 18, "1 eV": 16, "1.25 eV": 14, "1.5 eV": 17, "2 eV": 23, "3 eV": 17, "5 eV": 5.7}, "colour_CIELAB": {"L*": 79, "a*": -1, "b*": -2, "C*": 3}, "sunlight_absorbed_by_an_opaque_piece_percent": 48, "daylight_through_a_10_nm_film_percent": 19, "width_of_hyperbolic_range_eV": 0.0, "absorption_of_a_small_sphere_in_water_um2_per_um3": {"400 to 700 nm": 11, "700 to 1350 nm": 5.6}, "mean_interband_ε2_from_800_to_2500_nm": 17}, "ground_state": {"method": "r²SCAN", "program": "dft", "energy_above_hull_meV_per_atom": 51, "magnetic_order": "none"}, "notes_on_the_results": {"notes": ["The free electrons' plasma energy is 3.85 eV (3.0 across c and 5.1 along c). The plasmon is given for light polarised along c, where the crystal conducts best. That polarisation's ε₁ first rises through zero at 1.09 eV, but with an ε₂ of 22 that is too damped to count as a plasmon. The lowest zero that is sharp, or has little loss, is the plasmon at 11.56 eV.", "Up to 8 eV, the mean ε₂ of the transitions between bands has a local peak of 24 at 2.1 eV. For light polarised along c, the ε₂ of the transitions between bands is already over 1 at 0.3 eV, the lowest energy that is looked at, so no onset is given. A clear window, in which it stays under 1 just above the plasmon, is looked for only where the plasmon lies under 5 eV.", "At 633 nm, by axis, ε is 16 + 16i across c and −3.0 + 35i along c. Depending on the polarisation, it reflects 46% across c and 64% along c, a contrast of 18 points.", "The absorption of a small sphere of it in water has no strong, clear peak between 0.5 and 5 eV, but rises to 74 μm² per μm³ by 5 eV. The sphere's plasmon needs ε₁ near −3.5 and a small ε₂.", "From 1.90 eV to 2.91 eV, ε₁ is negative for one polarisation and positive for another, and that is the widest of several such stretches. But to count as hyperbolic it has to be larger in size than ε₂ in both, and no such range is 0.05 eV wide. Within that stretch it comes nearest at 2.31 eV, where ε is 9.5 + 22i across c and −10 + 23i along c."]}, "run_times": {"this_property": ["r²SCAN single point with independent-particle optics (5 atoms, 400 k-points, 200-point k-mesh for the optics, 71 bands, k·p interpolation between the k-points): 30 s on 4 vCPUs (AMD EPYC)."]}}